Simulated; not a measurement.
{"formula": "Zn7Ga3", "space_group": "C2/m", "property": "electric field gradients and quadrupole couplings", "method": {"name": "r²SCAN", "program": "dft", "known_error": "In our tests on 74 crystals, 83 quadrupole couplings of various elements lay typically 10% from the measured ones, and within 25% four times in five, though small ones can be far off."}, "notes": ["The gradients are for atoms at rest. Vzz is the tensor's principal value of largest size. A coupling is the size of eQVzz/h, for the isotope's tabulated quadrupole moment Q (Stone, IAEA, INDC(NDS)-0833, 2021). A site's number counts its element's sites in the structure's order."], "caution": "Some of these results are doubtful; see the notes after them.", "values": {"sites": {"Zn1": {"Vzz_1e21_V_per_m2": -4.81, "asymmetry": 0.32, "isotope": "67Zn", "quadrupole_coupling_size_MHz": 14.2, "highest_NQR_line_MHz": 4.17}, "Zn2": {"Vzz_1e21_V_per_m2": -5.56, "asymmetry": 0.28, "isotope": "67Zn", "quadrupole_coupling_size_MHz": 16.4, "highest_NQR_line_MHz": 4.84}, "Zn3": {"Vzz_1e21_V_per_m2": -6.09, "asymmetry": 0.37, "isotope": "67Zn", "quadrupole_coupling_size_MHz": 18.0, "highest_NQR_line_MHz": 5.25}, "Zn4": {"Vzz_1e21_V_per_m2": -6.09, "asymmetry": 0.41, "isotope": "67Zn", "quadrupole_coupling_size_MHz": 18.0, "highest_NQR_line_MHz": 5.22}, "Ga1": {"Vzz_1e21_V_per_m2": -8.64, "asymmetry": 0.47, "Vzz_axis": "along c (towards a neighbouring Zn)", "isotope": "69Ga", "quadrupole_coupling_size_MHz": 35.7, "highest_NQR_line_MHz": 18.5}, "Ga2": {"Vzz_1e21_V_per_m2": -9.12, "asymmetry": 0.39, "Vzz_axis": "along c (towards a neighbouring Zn)", "isotope": "69Ga", "quadrupole_coupling_size_MHz": 37.7, "highest_NQR_line_MHz": 19.3}}}, "structure": {"cell": {"a": 16.848, "b": 3.788, "c": 4.978, "beta": 98.65}, "sites": [["Zn", "2a", 0, 0, 0], ["Zn", "4i", 0.2016, 0, 0.6021], ["Zn", "4i", 0.4003, 0, 0.6978], ["Zn", "4i", 0.404, 0, 0.202], ["Ga", "2c", 0, 0, 0.5], ["Ga", "4i", 0.191, 0, 0.0953]], "relaxed_in": "r²SCAN", "starting_structure": "a calculated one from the Alexandria database"}, "ground_state": {"method": "r²SCAN", "program": "dft", "energy_above_hull_meV_per_atom": 57, "magnetic_order": "none"}, "notes_on_the_results": {"notes": ["By Löwdin's projections, Ga1's p orbital along the axis of Vzz holds 1.20 electrons, and the two across it 1.02 each on average; Ga2's p orbital along the axis of Vzz holds 1.16 electrons, and the two across it 0.92 each on average. These counts move charge from anions to cations, so they compare only between sites with like neighbours, and to about 0.03 electron. In our tests such counts followed large changes of a gradient, but not always those of about 10%.", "At Zn1, Zn2, Zn3 and Zn4, a coarser mesh of k-points may change the gradient by up to a quarter, or by 0.04 × 10²¹ V/m² where it is small."]}, "run_times": {"this_property": ["r²SCAN single point with electric field gradients, 2 runs (10 atoms): 21 s (1,200 k-points) and 31 s (2,688 k-points) on 16 vCPUs (AMD EPYC).", "r²SCAN single point (10 atoms, 588 k-points): 15 s on 16 vCPUs (AMD EPYC).", "Together these used 18 vCPU-minutes."]}}